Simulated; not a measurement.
{"formula": "BaGa2Si2O8", "space_group": "C2/c", "property": "point defect", "of": {"defect": "K on Ba's site"}, "method": {"name": "DD-RSH-CAM supercell at one k-point, with the atoms held where r²SCAN left them after a search in PBEsol, and corrected for its size", "program": "VASP 6.6.1, with our DFT code for the band gap and the permittivities, and pydefect 0.10.1 for the correction", "known_error": "Four deep acceptors' levels were 0.4 to 1.2 eV deeper than measured."}, "notes": ["Charges from +1 to −1 were calculated, in a supercell of 104 atoms whose images lie 12.0 Å apart. There, at one mean-value k-point, away from Γ, VASP relaxed ten defect structures with PBEsol, and then, with r²SCAN, the best at each charge that the defect held. A relaxation stops, often at its first step in the second functional, once it is predicted to gain under 4 meV more in the first or 8 meV in the second, and that gain is counted. One that runs out of steps may have up to 50 meV left. The size correction (after Kumagai and Oba) uses a static permittivity of 6.3 to 9.7 by axis.", "This K has no valence electron left to give once the defect's charge is −1, so at +1 the further holes are on the host's atoms. Only the nearest neighbours are listed, so longer bonds may be left out.", "The remaining notes are on the crystal's structure and ground state.", "A real form can lie above another if it is made at high pressure or temperature. DFT can also misrank two forms, as r²SCAN puts rutile above anatase, and hcp Co above bcc.", "The gap in r²SCAN is typically 20 to 30% too narrow, by our tests."], "caution": "Some of these results are doubtful; see the notes after them.", "values": {"host_band_gap_eV": 8.6, "stable_charges": [1, 0, -1], "further_charges_may_be_stable": true, "transition_levels": [{"charges": "+1/0", "above_valence_band_eV": 0.86, "below_conduction_band_eV": 7.74}, {"charges": "0/-1", "above_valence_band_eV": 2.4, "below_conduction_band_eV": 6.2}]}, "structure": {"cell": {"a": 13.497, "b": 13.243, "c": 8.75, "beta": 100.86}, "sites": [["Ba", "8f", 0.1861, 0.2499, 0.2157], ["Ga", "8f", 0.0762, 0.1239, 0.534], ["Ga", "8f", 0.1301, 0.434, 0.886], ["Si", "8f", 0.0766, 0.3621, 0.5204], ["Si", "8f", 0.1444, 0.0706, 0.9046], ["O", "8f", 0.0447, 0.3676, 0.9917], ["O", "8f", 0.0604, 0.1172, 0.9967], ["O", "8f", 0.1072, 0.2496, 0.4689], ["O", "8f", 0.1159, 0.4308, 0.3894], ["O", "8f", 0.1353, 0.051, 0.3984], ["O", "8f", 0.1376, 0.3838, 0.6951], ["O", "8f", 0.1425, 0.1187, 0.7341], ["O", "8f", 0.2499, 0.1159, 0.0043]], "relaxed_in": "r²SCAN", "starting_structure": "a measured one from the Crystallography Open Database"}, "ground_state": {"method": "r²SCAN", "program": "our DFT code", "energy_above_hull_meV_per_atom": 10, "magnetic_order": "none"}, "notes_on_the_results": {"notes": ["VASP then ran DD-RSH-CAM on three of the defect's structures and on the perfect cell, with the atoms held. Those are the states that were stable in r²SCAN or might become so, and the hybrid hasn't tested any other charge. The valence-band top is the perfect cell's highest level, moved by r²SCAN's step from its k-point to the true top, and the gap of 8.6 eV is DD-RSH-CAM's by our DFT code. DD-RSH-CAM's share of exact exchange falls from 100% at short range to 37% at long range, which is the inverse of the crystal's electronic permittivity, and is half way between at 0.4 Å.", "As the Fermi level rises through the gap, the defect's charge goes from +1 to 0, then −1. (+1/0) lies 0.86 eV above the valence-band top and 7.74 eV below the conduction-band bottom. (0/−1) lies 2.40 eV above the valence-band top and 6.20 eV below the conduction-band bottom.", "Counting from the valence-band top, the study from r²SCAN's energies, in HSE06's gap of 6.0 eV, has (0/−1) at 1.59 eV. That puts (0/−1) 4.41 eV below HSE06's conduction-band bottom. That study's energy at a charge of 0 isn't plain r²SCAN's, whose self-interaction tends to spread a carrier. The trapped hole's energy is taken from its orbital, as calculated in the same structure without that carrier.", "At a charge of −1, it has 8 O at 2.65 to 3.18 Å, where Ba had 8 O at 2.63 to 3.08 Å. At a charge of 0, with one unpaired electron and 93% of the atoms' spin on two O, it has 7 O at 2.64 to 3.07 Å, where Ba had 8 O at 2.63 to 3.08 Å (of which 1 O is now 3.24 Å away). At a charge of +1, it has 9 O at 2.65 to 3.10 Å, where Ba had 8 O at 2.63 to 3.08 Å, and 3 O atoms have moved 1.0 to 1.1 Å off their sites, and two O have formed a bond of 1.54 Å.", "At a charge of +1, DD-RSH-CAM leaves a force of 1.8 eV/Å, net of any in the perfect cell, on an atom, so that state might gain up to some tenths of an eV by relaxing. With self-interaction taken out, the study in r²SCAN traps a hole 1.59 eV from the valence-band top, at a charge of 0. Methods can differ by half an eV or more on such a carrier, even on one structure.", "No starting structure put a second hole into the first one's distortion, so a state with two may lie lower than any here, which would deepen its level or add one.", "In the study in r²SCAN, the last hole at a charge of +1 is bound hardly more deeply, if at all, than one that traps itself in the perfect crystal, which gains 1.00 eV with its self-interaction avoided. So it may belong or pass to the host, and that charge may not be stable. In our tests on nine oxides of Zn, Cd or main-group metals, DD-RSH-CAM's gap was always wider than the measured one, by 0.7 eV on average. So this gap may be too wide, and levels may lie nearer one edge or both than is given.", "The remaining notes are on the crystal's structure and ground state.", "The crystal lies 10 meV per atom above another structure of this formula, one built by analogy with a form of BaAl₂Si₂O₈, in space group P2_1/c."]}, "run_times": {"this_property": ["Our DFT code, r²SCAN DFPT permittivity and Born charges with their ground state (52 atoms, 18 k-points, further k-points of its own for the field's response): 41 s on 16 vCPUs (AMD EPYC).", "Our DFT code, RPA@r²SCAN dielectric matrix at one q-point with its ground state (52 atoms, 1 k-point, 3,204 empty bands, 100 eV screening cutoff): 2.9 min on 16 vCPUs (AMD EPYC).", "Our DFT code, DD-RSH-CAM single point (52 atoms, 8 k-points): 3.6 min on 32 vCPUs (AMD EPYC).", "Our DFT code, r²SCAN single point (52 atoms, 18 k-points): 15 s on 16 vCPUs (AMD EPYC).", "Our DFT code, HSE06 single point (52 atoms, 8 k-points): 4.4 min on 32 vCPUs (AMD EPYC).", "Our DFT code, r²SCAN single point with band energies (52 atoms, 30 k-points, bands at 4 k-points): 23 s on 16 vCPUs (AMD EPYC).", "Our DFT code, r²SCAN DFPT Γ-point phonons, permittivity and Born charges with their ground state (52 atoms, 18 k-points, further k-points of its own for the field's response): 5.2 min on 16 vCPUs (Intel Xeon).", "pydefect, finite-size charge corrections, 22 runs: 2 to 3 s each on 4 vCPUs, summing to 53 s.", "Its runs, timed or not, include those on the perfect crystal, and the semilocal search for the defect's structures."]}}